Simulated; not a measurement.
{"material": "ZnO with Mg on 33.3% of the cation sites, as a (0001) film at -1% biaxial strain", "series": ["ZnO with n Mg on cation sites, in a cell of 48 formula units, as a film at -1% strain: the number n changes", "ZnO with 16 Mg on cation sites, in a cell of 48 formula units, as a film: the strain changes"], "method": "Plane-wave PAW DFT in our DFT code, with static nuclei, in a neutral periodic cell of 48 formula units, Zn32Mg16O48. Structures were searched with the learned potential PET-MAD, which also proposed the steps, and relaxed on r²SCAN+rVV10's forces at the k-point (¼, ¼, ¼). Values in r²SCAN, PBEsol and LDA are each relaxed again in that functional, on its own lattice, and HSE06's are single points on the r²SCAN+rVV10 structures. Energies, gaps and charges are taken on four k-points that include Γ, after a search for lower electronic states, which also tries spin in the main method, and in the others if the gap is narrow. A gap is between the last filled and the first empty level there, a defect's included. The smooth cutoff is centred at 570 eV, or 510 eV in HSE06. The film is a bulk cell with no surfaces, whose plane is held at this strain from the same composition's stress-free wurtzite phase (positive is tensile). Its height is free. The cations are in one fixed quasi-random arrangement. Coordinations are Hoppe's effective ones, with their weighted bond lengths. The dopants' and vacancies' sites aren't searched again in the reversed state, so it can differ in energy. Uniform reversal is a climbing elastic band on which the columns of atoms along c are held in step. The atoms are otherwise free. A barrier is its top over the starting state. That top wasn't tested for a second unstable direction, so a lower way may lie beside it. The polarisation is half the charge that a reversal moves along c, by Berry phases. Those phases, and the images' and the reversed state's energies, are at (¼, ¼, ¼). The steepest slope is the field along c at which the band's own path would run downhill throughout. Nothing is relaxed in a field, so it only estimates the intrinsic coercive field. Real films switch by nuclei and moving walls, at lower fields. The free path holds no atoms, and its barrier depends on the cell's size. It was searched with PET-MAD, on which its way between the saddles rests. The other methods have only the saddle that is highest in the main one.", "known_errors": ["The checks against measurements give mean differences, for r²SCAN+rVV10 unless another method is named. Our marks were set beforehand. A value's is in brackets, and changes between compositions or stresses have to be within 50% of their size, with 80% going the right way.", "The polarisation, against the remanent one of AlScN, AlBN, AlYN, AlGdN, GaScN and ZnMgO films: 7% off on 15 values (mark 10%); the changes are 37% off; 6 of 6 go the right way. This met our marks.", "The steepest slope of a uniform reversal's energy against its polarisation, in stress-free cells, against alloy films' coercive fields: 4.0 times as large on 9 values (mark 50%). This missed our marks. In clamped AlScN it's 6 times. Films switch by nuclei and moving walls.", "That slope's relative changes, against those of coercive fields: the changes are 39% off; 12 of 14 go the right way. This met our marks.", "Barriers have no measured values. Other dopants weren't checked, nor the effects of vacancies.", "VASP's r²SCAN+rVV10 differs by 1% on 6 barriers (of 228 meV per formula unit on average).", "In undoped crystals, on 24 barriers (of 409 meV per formula unit on average), the differences from the RPA are 3% for r²SCAN+rVV10, 4% for r²SCAN, 8% for PBEsol, 4% for LDA and 2% for HSE06.", "The free path is searched twice, the second time harder, and the lower sound one is kept. ", "Our DFT code warns that the Berry phases' mesh is coarse, but 2×2×4 k-points changed 7 polarisations by 0.2% at most.", "Another quasi-random arrangement of the dopants changed 12 uniform barriers by 4% on average, and 19 meV per formula unit at most."], "starting_state": {"r²SCAN+rVV10": {"a_A": 3.206, "c_A": 5.214, "c_over_a": 1.626, "mean_u": 0.3778, "least_and_most_buckling_of_a_column_A": [0.63, 0.64], "volume_per_cation_site_A3": 23.21, "by_element": {"Zn": {"coordination": 4.0, "bond_A": 1.965, "bader_charge_e": 1.28}, "Mg": {"coordination": 4.0, "bond_A": 1.953, "bader_charge_e": 1.73}, "O": {"coordination": 4.0, "bond_A": 1.961, "bader_charge_e": -1.43}}, "mean_stress_in_the_plane_GPa": -2.2}, "gap_eV": {"r²SCAN+rVV10": 2.02, "HSE06": 3.33}}, "uniform_reversal": {"by the layered hexagonal structure": {"motion": "Each buckled layer flattens, and buckles the other way.", "barrier_meV_per_formula_unit": {"r²SCAN+rVV10": 262.0, "r²SCAN": 261.8, "PBEsol": 253.3, "LDA": 272.0, "HSE06": 294.8}, "polarisation_uC_per_cm2": {"r²SCAN+rVV10": 87.0, "r²SCAN": 86.6, "PBEsol": 86.9, "LDA": 89.4}, "steepest_slope_as_a_field_there_and_back_MV_per_cm": {"r²SCAN+rVV10": [29.0, 29.1], "r²SCAN": [29.2, 29.1], "PBEsol": [28.1, 28.1], "LDA": [30.2, 30.4]}, "reversed_state's_energy_meV_per_formula_unit": {"r²SCAN+rVV10": -0.1, "r²SCAN": -0.1, "PBEsol": -0.1, "LDA": -0.1}, "r²SCAN+rVV10": {"anions'_mean_travel_against_the_cations_A": 1.275, "effective_charge_of_an_anion_over_that_travel_e": -1.98, "images": {"charge_switched_uC_per_cm2": [0.0, 4.2, 11.8, 24.8, 43.5, 64.9, 87.0, 109.2, 130.8, 149.5, 162.4, 170.0, 174.0], "energy_meV_per_formula_unit": [0.0, 8.4, 36.1, 88.0, 164.6, 234.9, 262.2, 234.6, 163.6, 87.0, 35.4, 8.0, -0.1], "largest_force_left_eV_per_A": 0.03}}, "top": {"r²SCAN+rVV10": {"a_A": 3.206, "c_A": 4.767, "c_over_a": 1.487, "mean_u": 0.4999, "least_and_most_buckling_of_a_column_A": [0.0, 0.0], "volume_per_cation_site_A3": 21.22, "by_element": {"Zn": {"coordination": 3.2, "bond_A": 1.862, "bader_charge_e": 1.29}, "Mg": {"coordination": 3.8, "bond_A": 1.899, "bader_charge_e": 1.74}, "O": {"coordination": 3.3, "bond_A": 1.873, "bader_charge_e": -1.44}}, "mean_stress_in_the_plane_GPa": -26.1}, "gap_eV": {"r²SCAN+rVV10": 2.33, "HSE06": 3.74}}}}, "lowest_free_path_found": {"search": "PET-MAD relaxed 10 paths, towards 1 reversed state. The one that was kept, by its r²SCAN+rVV10 top, began as the route by the layered hexagonal structure, taken by single columns. It has 21 high summits in PET-MAD, of which r²SCAN+rVV10 refined 1.", "barrier_meV_per_formula_unit": {"r²SCAN+rVV10": 64.6, "r²SCAN": 59.3, "PBEsol": 56.8, "LDA": 63.8, "HSE06": 54.8}, "r²SCAN+rVV10": {"barrier_eV_per_cell": 3.1, "barrier_over_the_lowest_uniform_one": 0.25, "columns_at_the_top": {"under a fifth of the way": 13, "on their way": 1, "over four fifths of the way": 10}}, "top": {"r²SCAN+rVV10": {"a_A": 3.206, "c_A": 5.312, "c_over_a": 1.657, "mean_u": 0.4812, "least_and_most_buckling_of_a_column_A": [-0.69, 0.7], "volume_per_cation_site_A3": 23.65, "by_element": {"Zn": {"coordination": 3.9, "bond_A": 1.956, "bader_charge_e": 1.28}, "Mg": {"coordination": 4.0, "bond_A": 1.948, "bader_charge_e": 1.73}, "O": {"coordination": 3.9, "bond_A": 1.954, "bader_charge_e": -1.43}}, "mean_stress_in_the_plane_GPa": -3.4}, "gap_eV": {"r²SCAN+rVV10": 1.99, "HSE06": 3.32}}}, "changes": {"from": "ZnO with Mg on 33.3% of the cation sites, as a (0001) film at 0% biaxial strain", "the barrier to uniform reversal by the layered hexagonal structure, in meV per formula unit": {"r²SCAN+rVV10": 60.9, "r²SCAN": 57.7, "PBEsol": 54.6, "LDA": 60.8, "HSE06": 57.7, "methods_agree_on_the_sign": "yes"}, "the barrier on the lowest free path found, in meV per formula unit": {"r²SCAN+rVV10": 4.1, "r²SCAN": 3.5, "PBEsol": 3.3, "LDA": 3.9, "HSE06": 2.5, "methods_agree_on_the_sign": "yes"}, "the polarisation that reverses by the layered hexagonal structure, in μC/cm²": {"r²SCAN+rVV10": 4.5, "r²SCAN": 4.4, "PBEsol": 4.4, "LDA": 4.6, "methods_agree_on_the_sign": "yes"}}, "r²SCAN+rVV10_structure_at_the_top_by_the_layered_hexagonal_structure": {"cell_A": [[9.619, 0.0, 0.0], [0.0, 11.107, 0.0], [0.0, 0.0, 9.534]], "fractional_positions": {"Zn": "0.0019 0.0017 0.9717; 0.1691 0.2502 0.9695; 0.9995 0.1676 0.2201; 0.0011 0.0001 0.4697; 0.1658 0.2505 0.4712; 0.9980 0.1693 0.7175; 0.1711 0.4176 0.7223; 0.9969 0.6641 0.2183; 0.1676 0.9163 0.2242; 0.0001 0.4979 0.4728; 0.9991 0.6632 0.7345; 0.1651 0.9161 0.7197; 0.3341 0.1679 0.2168; 0.5001 0.4182 0.2151; 0.4991 0.2499 0.4666; 0.3360 0.5006 0.9696; 0.4986 0.7498 0.9722; 0.5012 0.9164 0.2173; 0.4989 0.7514 0.4663; 0.5017 0.9154 0.7212; 0.8310 0.2495 0.9681; 0.6643 0.1678 0.2069; 0.6693 0.9986 0.4674; 0.8301 0.2492 0.4628; 0.6643 0.1660 0.7189; 0.8351 0.4169 0.7192; 0.6681 0.5012 0.9697; 0.8344 0.9175 0.2148; 0.6668 0.5005 0.4625; 0.8327 0.7484 0.4724; 0.6666 0.6677 0.7197; 0.8360 0.9161 0.7275", "Mg": "0.1691 0.4162 0.2233; 0.0026 0.4972 0.9793; 0.1642 0.7506 0.9734; 0.1607 0.7500 0.4728; 0.3327 0.9997 0.9652; 0.4990 0.2530 0.9565; 0.3336 0.0006 0.4751; 0.3327 0.1672 0.7197; 0.5034 0.4178 0.7136; 0.3322 0.6664 0.2307; 0.3351 0.4985 0.4702; 0.3327 0.6668 0.7108; 0.6679 0.9995 0.9675; 0.8328 0.4160 0.2180; 0.8342 0.7497 0.9739; 0.6648 0.6679 0.2174", "O": "0.0006 0.0009 0.2246; 0.1679 0.2476 0.2235; 0.9986 0.1671 0.4743; 0.1649 0.4172 0.4491; 0.0009 0.0019 0.7169; 0.1653 0.2528 0.7171; 0.0000 0.1694 0.9632; 0.1739 0.4160 0.9964; 0.0010 0.4991 0.2028; 0.1641 0.7480 0.2272; 0.9962 0.6631 0.4868; 0.1677 0.9160 0.4659; 0.0025 0.4942 0.7492; 0.1656 0.7494 0.7189; 0.0009 0.6649 0.9662; 0.1677 0.9166 0.9780; 0.3352 0.0025 0.2276; 0.4965 0.2534 0.1887; 0.3340 0.1680 0.4893; 0.5032 0.4140 0.4897; 0.3330 0.9982 0.7126; 0.5004 0.2505 0.7342; 0.3328 0.1649 0.9472; 0.5010 0.4218 0.9389; 0.3372 0.5003 0.2446; 0.4960 0.7509 0.2211; 0.3302 0.6684 0.4726; 0.5020 0.9185 0.4725; 0.3331 0.5006 0.6951; 0.5004 0.7479 0.7173; 0.3305 0.6661 0.9688; 0.4985 0.9165 0.9658; 0.6669 0.9999 0.1994; 0.8322 0.2482 0.2251; 0.6624 0.1642 0.4562; 0.8348 0.4172 0.4485; 0.6683 0.9998 0.7354; 0.8295 0.2517 0.7057; 0.6655 0.1672 0.9694; 0.8320 0.4154 0.9886; 0.6647 0.4994 0.2231; 0.8340 0.7510 0.2054; 0.6666 0.6684 0.4460; 0.8338 0.9144 0.4744; 0.6726 0.5029 0.7090; 0.8318 0.7489 0.7408; 0.6652 0.6670 0.9910; 0.8364 0.9174 0.9679"}}, "run_times": ["one route's r²SCAN+rVV10 relaxations and elastic bands in our DFT code, with starts and steps from PET-MAD (96 atoms): 1,298 s on 8 vCPUs (Intel Xeon).", "a search for paths with PET-MAD, and its r²SCAN+rVV10 saddles in our DFT code, 2 runs (96 atoms): 2,690 to 2,915 s each on 16 vCPUs (AMD EPYC, Intel Xeon).", "r²SCAN+rVV10 single points in our DFT code, with a search for lower electronic states and Bader charges (96 atoms): 168 s on 16 vCPUs (AMD EPYC 9R45).", "the phases, bands and saddle relaxed again in r²SCAN, in our DFT code, with steps from PET-MAD (96 atoms): 1,243 s on 8 vCPUs (Intel Xeon).", "r²SCAN single points in our DFT code, with a search for lower electronic states (96 atoms): 79 s on 16 vCPUs (AMD EPYC).", "the phases, bands and saddle relaxed again in PBEsol, in our DFT code, with steps from PET-MAD (96 atoms): 774 s on 8 vCPUs (Intel Xeon).", "PBEsol single points in our DFT code, with a search for lower electronic states (96 atoms): 80 s on 16 vCPUs (Intel Xeon).", "the phases, bands and saddle relaxed again in LDA, in our DFT code, with steps from PET-MAD (96 atoms): 644 s on 8 vCPUs (AMD EPYC 9755).", "LDA single points in our DFT code, with a search for lower electronic states (96 atoms): 131 s on 16 vCPUs (Intel Xeon).", "HSE06 single points in our DFT code, with a search for lower electronic states (96 atoms): 29 s on one H100.", "r²SCAN+rVV10 single points in our DFT code, with a search for lower electronic states and Berry phases (96 atoms): 170 s on 16 vCPUs (Intel Xeon).", "r²SCAN single points in our DFT code, with a search for lower electronic states and Berry phases (96 atoms): 238 s on 16 vCPUs (Intel Xeon).", "PBEsol single points in our DFT code, with a search for lower electronic states and Berry phases (96 atoms): 72 s on 16 vCPUs (AMD EPYC).", "LDA single points in our DFT code, with a search for lower electronic states and Berry phases (96 atoms): 111 s on 16 vCPUs (AMD EPYC)."]}